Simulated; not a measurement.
{"material": "amorphous Si₃₀Te₅₀S₂₀", "nominal_atomic_percent": {"S": 20.0, "Si": 30.0, "Te": 50.0}, "how_its_cells_were_made": "A learned potential (a NEP) cooled 6 melts of about 100 atoms (starting temperature 1200 K) at 0.7 K/ps, under 0.3 GPa, and another, PET-MAD, annealed them. VASP, in r²SCAN+rVV10 without spin, then relaxed each glass's atoms and volume at 0 K. The melts were cooled under a load, which was chosen to bring six trial glasses near their measured densities. So fast a quench leaves more disorder than a real glass has, and the composition may really crystallise or unmix.", "cells": 6, "density": {"method": "The volume that VASP's r²SCAN+rVV10 gave after the learned potential's quench.", "known_error": "It was about 4% under the measured density in 32 chalcogenide glasses and films.", "g_per_cm3": 3.85}, "thermal_conductivity": {"method": "Calculated by the harmonic theory of Allen and Feldman, in r²SCAN+rVV10 without spin, by our plane-wave PAW DFT code. That relaxed each cell's atoms again at its volume, to 0.003 eV/Å, and found its force constants by perturbation theory, at 300 eV and Γ. They were interpolated to 4×4×4 wavevectors, with the long-ranged forces of the Born charges. A mode's diffusivity sums its couplings to the others by the heat flux, and we gave that sum's delta function a Gaussian's standard deviation of 0.45 to 0.48 meV, which is four spacings of the lower half of the modes. The modes have Bose–Einstein statistics, and the structure is frozen at every temperature. Anharmonicity, the long free paths of sound waves, any electrons' heat and a film's interfaces are left out.", "known_error": "It usually reads low, and it failed its check on changes. For about 35 chalcogenide glasses and films at room temperature, it gave a median of about 0.75 of the measured value, and 0.6 to 1.15 for eight in ten. Most bulk selenides read about 0.7, as did Ge₂Sb₂Te₅, the best-measured film, while one laboratory's films and two Te-rich glasses mostly read high. It followed the changes among bulk Ge–Ga–Se glasses, but among like tellurides it did worse than assuming none. Other temperatures are unchecked, and many such glasses soften or crystallise below 600 K.", "numerical_tests": "In tests on about ten chalcogenide cells, another k-point moved the value at 300 K by up to 4%, and the recommended 500 eV by about 1% at most. Leaving out the Born charges' forces lowered it by 2 to 6%. VASP's force constants, with our own sum, gave 7% more in one cell. Twice the atoms moved GeSe₂'s by −1 ± 3%.", "at_300_k_w_per_m_k": 0.116, "its_standard_error_over_the_cells": 0.0009, "by_cell_at_300_k_w_per_m_k": {"1": 0.114, "2": 0.118, "3": 0.119, "4": 0.117, "5": 0.113, "6": 0.118}, "thermal_diffusivity_at_300_k_mm2_per_s": 0.106, "by_temperature_w_per_m_k": {"100 K": 0.103, "150 K": 0.109, "200 K": 0.113, "250 K": 0.115, "300 K": 0.116, "400 K": 0.118, "500 K": 0.119, "600 K": 0.119}}, "minimum_thermal_conductivity": {"method": "Cahill and Pohl's formula, for comparison, with the speeds of sound from Voigt's averages of VASP's r²SCAN+rVV10 elastic constants. For those a learned potential proposed how the ions follow a strain.", "known_error": "It reads high. For about 35 chalcogenides, the value at 300 K was a median 1.3 times the measured one, and 1.1 to 2.1 for eight in ten. Such cells' Young's moduli average about 14% under the measured ones, so the speeds are probably a little low.", "longitudinal_and_transverse_speeds_km_per_s": [2.17, 1.17], "at_300_k_w_per_m_k": 0.24, "at_high_temperature_w_per_m_k": 0.24}, "thermodynamics": {"method": "Our harmonic sums over the same r²SCAN+rVV10 modes of our DFT code, at constant volume.", "known_error": "They weren't checked against measurements. They leave out anharmonicity, expansion, the glass transition and the configurational entropy.", "heat_capacity_j_per_g_k": {"100 K": 0.19, "150 K": 0.23, "200 K": 0.257, "250 K": 0.274, "300 K": 0.285, "400 K": 0.297, "500 K": 0.304, "600 K": 0.308}, "vibrational_entropy_at_300_k_j_per_k_and_mole_of_atoms": 37.6, "zero_point_energy_mev_per_atom": 36.8}, "vibrations": {"method": "Our sums over the same harmonic r²SCAN+rVV10 modes and Allen–Feldman diffusivities of our DFT code, with the cells pooled. A participation ratio is 1 where all atoms share a mode's energy equally.", "known_error": "They weren't checked against measurements. In four cells of various glasses, VASP's wavenumbers agreed within about 5 cm⁻¹ (root mean square). So small a cell describes the lowest band poorly, and overstates a localised mode's participation ratio.", "columns": ["per cent of the modes", "their mean diffusivity in mm²/s", "per cent of the conductivity at 300 K", "their mean participation ratio at Γ", "per cent of the infrared intensity at Γ, by the Born charges of every cell"], "by_wavenumber_per_cm": {"0 to 50": [17.1, 0.28, 50.1, 0.29, 0.7], "50 to 100": [22.1, 0.141, 32.4, 0.31, 2.2], "100 to 150": [13.6, 0.054, 7.5, 0.2, 2.5], "150 to 200": [10.2, 0.02, 2.1, 0.11, 2.2], "200 to 250": [4.9, 0.01, 0.4, 0.09, 1.8], "250 to 300": [3.0, 0.007, 0.2, 0.08, 3.6], "300 to 350": [6.1, 0.034, 1.8, 0.07, 19.8], "350 to 400": [7.4, 0.044, 2.6, 0.09, 13.8], "400 to 450": [5.0, 0.028, 1.0, 0.08, 18.6], "450 to 500": [5.0, 0.042, 1.5, 0.09, 24.6], "500 to 550": [4.4, 0.011, 0.3, 0.06, 7.8], "550 to 600": [1.1, 0.003, 0.0, 0.04, 2.1], "600 to 650": [0.1, 0.001, 0.0, 0.03, 0.2]}}, "dielectric_response": {"method": "Perturbation theory in r²SCAN+rVV10 by our DFT code, on one shifted k-point, with the ions' part from the harmonic modes at Γ. One soft mode can dominate that part in a cell, so these are medians over every cell.", "known_error": "These weren't checked against measurements, and defect levels in a quenched cell's gap can inflate them. In 99 chalcogenide cells the electronic constant was a median 6% above that of a method in VASP, and the static one 9%. In cells 1, 3 and 4, the program warned that the k-points may be too few for this response.", "electronic_dielectric_constant": 7.02, "static_dielectric_constant": 9.85, "mean_born_charges_e": {"S": -1.59, "Si": 2.07, "Te": -0.61}}, "run_times": ["r²SCAN+rVV10 relaxation, perturbation theory with a field and Allen–Feldman sums in our DFT code, 6 runs (100 atoms): 821 to 1,114 s each on 16 vCPUs (AMD EPYC)."]}